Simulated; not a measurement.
{"material": "Pt₃Si on c-BN(110)", "family": "contacts to nitride semiconductors", "design": {"semiconductor": "c-BN", "face": "(110)", "contact": "Pt3Si"}, "name": "Pt₃Si on c-BN(110)", "semiconductor": "c-BN", "semiconductor_face": "(110)", "contact": "Pt3Si", "contact_structure": "cementite type", "contact_space_group": "Pnma", "spin": "none, so any magnetic order is left out", "terminating_element": null, "segregated_element": null, "method": "Periodic cells of alternating semiconductor and contact, each with two interfaces and its own orientation of the contact, which takes the strain. The learned potential PET-MAD chose each cell's endings and arrangement. Our DFT code then relaxed all but the semiconductor's middle in r²SCAN (PAW, 480 eV). A barrier joins r²SCAN's Fermi level to the bulk's HSE06 band edges through the electrostatic potential in that middle, with spin–orbit coupling in the valence edge. It and the interface energy are means of the cell's two interfaces. The interface energy is against the bulk semiconductor and the strained contact, whose strain energy is the learned potential's, at the chemical potentials given, which are in the middle of any range that is left free, and against the pure element for any added atoms. That with no reservoir has each cell at the potentials that favour it least, of those that the two crystals allow. A relaxation has settled once its forces are under 0.12 eV/Å and the next step promises under 0.03 eV, or once they are under 0.35 eV/Å and two steps have gained under 0.03 eV.", "check_against_measurements": {"summary": "This method failed its comparison with measurements on such contacts. Against published electron barriers of 13 contacts on GaN and AlN, it was 1.16 eV off (root mean square), though studies of n-type and p-type layers differ by more than that among themselves. Within one study, the difference between two contacts was 1.00 eV off, which is worse than the 0.42 eV of predicting none. AlGaN₂, BN, most compounds and interface energies are unchecked. That comparison came before the search was made to favour stoichiometric faces, and a rerun of most of its cases was still worse than predicting none. The calculated gaps of GaN and AlN are 3.15 and 5.61 eV, against a measured 3.43 (Liu et al., MRS Proceedings) and 6.02 (Physical Review B 82, 075208, 2010). So these values are this method's, and aren't known to be a real contact's.", "properties": {}}, "notes": ["with one cell, the barrier is that of the arrangement found, and another search could give a different one", "every interface is clean and at 0 K; the search lets the outer 3 to 4 Å of each crystal mix, which for a reactive metal can take up most or all of the contact, as that may be only 11 Å thick", "the search is short and can miss the lowest arrangement, and the barriers have no image lowering or band bending", "the k-mesh is shifted to leave out the zone's centre, so states at a band's very edge aren't sampled; a negative barrier means that the Fermi level lies in the band, and its size is rough", "VASP supplied the band edges' small steps from the k-mesh to the true extrema, and the spin–orbit shift", "in choosing the cells, any more or less N than a stoichiometric face has was priced at whichever end of the semiconductor's range of chemical potentials favours it least"], "electron_barrier_eV": 2.72, "hole_barrier_eV": 3.06, "hse06_band_gap_eV": 5.78, "interface_energy_J_per_m2": 3.52, "interface_energy_with_no_reservoir_J_per_m2": 3.93, "values_are": "means over the cells", "cells_without_a_result": 0, "barrier_standard_error_eV": 0.27, "barrier_standard_error_is": "from the 0.27 eV by which such a contact's cells usually scatter", "chemical_potentials_against_the_elements_eV": {"B": -1.32, "N": -1.32, "Pt": -0.36, "Si": -1.07}, "cells": [{"contact_face": "(101)", "contact_strains_percent": [-3.2, -4.5], "area_angstrom2": 55.4, "formula": "B84N84Pt40Si16", "electron_barrier_eV": 2.72, "hole_barrier_eV": 3.06, "interface_energy_J_per_m2": 3.52, "k_mesh": [4, 4, 1], "largest_force_eV_per_angstrom": 0.298, "relaxation_settled": true, "thickest_mixed_layer_angstrom": 0.0, "contact_atoms": 56, "contact_atoms_over_3.6_angstrom_from_the_semiconductors": 36, "structure_from_the_learned_potential": {"lattice_angstrom": [[0.0, 7.227, 0.0], [-7.665, 0.0, 0.0], [3.413, -1.813, 33.69]], "species": ["Pt", "Pt", "Pt", "Pt", "Pt", "Pt", "Pt", "Pt", "Si", "Pt", "Pt", "Pt", "Pt", "Si", "Si", "Si", "B", "N", "N", "B", "B", "B", "N", "N", "N", "N", "B", "B", "N", "N", "N", "B", "N", "B", "B", "N", "N", "B", "B", "B", "B", "N", "B", "B", "B", "N", "N", "N", "N", "N", "B", "B", "N", "B", "N", "B", "N", "B", "N", "B", "N", "B", "N", "B", "N", "N", "N", "N", "N", "N", "B", "B", "B", "B", "B", "B", "N", "N", "N", "N", "N", "N", "B", "B", "B", "B", "B", "B", "N", "N", "N", "N", "N", "N", "B", "B", "B", "B", "B", "B", "N", "N", "N", "N", "N", "N", "B", "B", "B", "B", "B", "B", "N", "N", "N", "N", "N", "N", "B", "B", "B", "B", "B", "B", "N", "N", "N", "N", "N", "N", "B", "B", "B", "B", "B", "B", "N", "B", "B", "B", "N", "B", "B", "N", "N", "N", "B", "N", "B", "B", "N", "N", "N", "N", "N", "B", "B", "B", "B", "N", "B", "N", "B", "B", "N", "B", "N", "B", "B", "N", "N", "N", "B", "B", "N", "N", "N", "N", "B", "B", "B", "N", "N", "B", "Si", "Si", "Si", "Pt", "Pt", "Pt", "Pt", "Si", "Pt", "Pt", "Pt", "Pt", "Pt", "Pt", "Pt", "Pt", "Si", "Si", "Pt", "Pt", "Pt", "Pt", "Si", "Si", "Pt", "Pt", "Pt", "Pt", "Pt", "Pt", "Pt", "Pt", "Si", "Si", "Pt", "Pt", "Pt", "Pt", "Si", "Si"], "cartesian_positions_angstrom": [[-6.536, 2.786, -13.19], [-6.535, 7.072, -13.177], [-4.186, 1.313, -12.975], [-0.652, 4.938, -12.862], [-1.124, 1.317, -12.38], [-4.638, 4.923, -12.571], [-2.547, 3.526, -11.455], [-2.578, 6.368, -11.442], [-3.102, 1.338, -10.896], [-0.006, 3.192, -10.643], [-0.022, 6.66, -10.618], [-5.027, 6.898, -10.621], [-5.0, 2.967, -10.608], [-6.137, 4.957, -10.039], [-1.463, 4.962, -9.991], [-6.501, 1.349, -9.938], [-7.662, 3.631, -8.34], [-6.359, 4.487, -8.284], [-1.328, 4.469, -8.269], [-5.052, 0.068, -8.284], [-5.052, 3.651, -8.253], [-0.058, 0.059, -8.263], [-1.3, 0.864, -8.25], [-3.813, 4.454, -8.242], [-6.397, 0.877, -8.23], [-3.799, 0.862, -8.232], [-2.548, 0.191, -8.031], [-2.607, 3.753, -8.0], [0.007, 2.696, -7.079], [-0.001, 6.291, -7.068], [-5.107, 6.298, -7.071], [-6.376, 5.418, -7.041], [-5.106, 2.677, -7.055], [-1.264, 1.8, -7.038], [-3.836, 5.417, -7.027], [-2.554, 6.299, -7.026], [-2.556, 2.671, -7.02], [-3.84, 1.793, -7.017], [-6.383, 1.809, -7.012], [-1.277, 5.438, -7.0], [0.004, 3.608, -5.752], [-6.385, 4.508, -5.763], [-5.109, -0.003, -5.75], [-5.108, 3.606, -5.745], [0.004, -0.004, -5.74], [-1.274, 4.512, -5.748], [-6.39, 0.898, -5.747], [-1.269, 0.902, -5.736], [-3.833, 4.51, -5.732], [-3.831, 0.896, -5.726], [-2.55, 0.005, -5.708], [-2.553, 3.616, -5.709], [0.006, 2.703, -4.483], [-6.386, 5.411, -4.47], [-5.115, 6.318, -4.483], [-3.84, 5.416, -4.46], [0.003, 6.314, -4.48], [-1.269, 1.806, -4.462], [-5.112, 2.705, -4.478], [-6.384, 1.801, -4.464], [-2.553, 6.31, -4.469], [-1.268, 5.415, -4.461], [-2.55, 2.708, -4.471], [-3.834, 1.809, -4.458], [-1.278, 4.517, -3.194], [-1.278, 0.903, -3.194], [-6.387, 4.517, -3.194], [-6.387, 0.903, -3.194], [-3.832, 4.517, -3.194], [-3.832, 0.903, -3.194], [0.0, 0.0, -3.194], [0.0, 3.613, -3.194], [-5.11, 0.0, -3.194], [-5.11, 3.613, -3.194], [-2.555, 0.0, -3.194], [-2.555, 3.613, -3.194], [0.0, 6.323, -1.916], [0.0, 2.71, -1.916], [-5.11, 6.323, -1.916], [-5.11, 2.71, -1.916], [-2.555, 6.323, -1.916], [-2.555, 2.71, -1.916], [-6.387, 1.807, -1.916], [-6.387, 5.42, -1.916], [-3.832, 1.807, -1.916], [-3.832, 5.42, -1.916], [-1.278, 1.807, -1.916], [-1.278, 5.42, -1.916], [-6.387, 0.903, -0.639], [-6.387, 4.517, -0.639], [-3.832, 0.903, -0.639], [-3.832, 4.517, -0.639], [-1.278, 0.903, -0.639], [-1.278, 4.517, -0.639], [-5.11, 3.613, -0.639], [-5.11, 7.227, -0.639], [-2.555, 3.613, -0.639], [-2.555, 7.227, -0.639], [0.0, 3.613, -0.639], [0.0, 7.227, -0.639], [-5.11, 2.71, 0.639], [-5.11, 6.323, 0.639], [-2.555, 2.71, 0.639], [-2.555, 6.323, 0.639], [-7.665, 2.71, 0.639], [-7.665, 6.323, 0.639], [-3.832, 5.42, 0.639], [-3.832, 1.807, 0.639], [-1.278, 5.42, 0.639], [-1.278, 1.807, 0.639], [-6.387, 5.42, 0.639], [-6.387, 1.807, 0.639], [-3.832, 4.517, 1.916], [-3.832, 0.903, 1.916], [-1.278, 4.517, 1.916], [-1.278, 0.903, 1.916], [-6.387, 4.517, 1.916], [-6.387, 0.903, 1.916], [-2.555, 0.0, 1.916], [-2.555, 3.613, 1.916], [0.0, 0.0, 1.916], [0.0, 3.613, 1.916], [-5.11, 0.0, 1.916], [-5.11, 3.613, 1.916], [-2.555, 6.323, 3.194], [-2.555, 2.71, 3.194], [0.0, 6.323, 3.194], [0.0, 2.71, 3.194], [-5.11, 6.323, 3.194], [-5.11, 2.71, 3.194], [-1.278, 1.807, 3.194], [-1.278, 5.42, 3.194], [-6.387, 1.807, 3.194], [-6.387, 5.42, 3.194], [-3.832, 1.807, 3.194], [-3.832, 5.42, 3.194], [-3.835, 4.513, 4.467], [-5.112, 0.005, 4.458], [-2.555, 3.607, 4.464], [-7.667, 3.61, 4.463], [-3.833, 0.898, 4.464], [-5.116, 3.613, 4.464], [-2.546, 0.005, 4.459], [-6.391, 0.894, 4.476], [-1.281, 4.507, 4.476], [-1.27, 0.898, 4.481], [-7.664, -0.006, 4.467], [-6.393, 4.512, 4.482], [-3.827, 5.423, 5.702], [-3.839, 1.804, 5.71], [-2.562, 2.697, 5.731], [-5.121, 2.699, 5.729], [-2.552, 6.323, 5.727], [-7.667, 2.698, 5.74], [-5.108, 6.317, 5.734], [-6.392, 1.796, 5.741], [-1.279, 5.417, 5.737], [-1.283, 1.804, 5.742], [-6.39, 5.421, 5.751], [-7.67, 6.318, 5.755], [-5.116, 0.014, 6.99], [-3.84, 4.48, 7.018], [-2.556, 3.594, 7.022], [-7.67, 3.61, 7.008], [-3.842, 0.874, 7.028], [-2.555, -0.001, 7.028], [-1.288, 4.479, 7.041], [-5.133, 3.607, 7.027], [-0.022, -0.004, 7.039], [-1.289, 0.887, 7.063], [-6.394, 0.86, 7.062], [-6.401, 4.508, 7.074], [-3.793, 5.562, 7.999], [-3.855, 1.994, 8.031], [-2.604, 2.663, 8.233], [-7.668, 2.677, 8.23], [-2.582, 6.261, 8.243], [-5.108, 2.665, 8.235], [-1.344, 5.455, 8.244], [-6.345, 1.854, 8.256], [-1.35, 1.876, 8.281], [-5.075, 6.276, 8.264], [-0.039, 6.295, 8.286], [-6.403, 5.436, 8.337], [-7.556, 3.154, 9.933], [-4.928, 6.763, 9.986], [-0.263, 6.76, 10.042], [-1.397, 4.768, 10.605], [-1.371, 1.481, 10.616], [-6.374, 1.235, 10.614], [-6.388, 4.997, 10.64], [-3.292, 3.142, 10.92], [-3.817, 0.941, 11.446], [-3.849, 5.334, 11.462], [-1.746, 6.728, 12.57], [-5.271, 3.118, 12.378], [-5.743, 6.742, 12.866], [-2.196, 3.114, 12.986], [-7.519, 1.646, 13.182], [-7.516, 4.588, 13.194], [-3.796, 6.725, 14.168], [-0.025, 6.731, 14.324], [-2.105, 5.188, 14.84], [-2.104, 1.031, 14.843], [-4.968, 1.625, 14.705], [-4.964, 4.602, 14.709], [-6.985, 3.112, 15.003], [-3.222, 3.109, 15.318], [-7.216, 0.871, 16.259], [-7.214, 5.354, 16.259], [-4.81, 6.728, 16.522], [-1.139, 3.112, 16.537], [-1.832, 6.723, 17.155], [-5.822, 3.112, 17.164], [-3.422, 4.485, 17.432], [-3.419, 1.739, 17.439], [0.249, 6.722, 18.38], [-3.651, 6.724, 18.689], [-5.667, 5.238, 18.982], [-5.671, 0.987, 18.982], [-0.868, 1.571, 18.848], [-0.871, 4.648, 18.852], [-2.954, 3.119, 19.373], [-6.843, 3.111, 19.517]]}, "structure_relaxed_in_r2scan": {"lattice_angstrom": [[0.0, 7.227, 0.0], [-7.665, 0.0, 0.0], [3.495, -1.805, 33.688]], "species": ["Pt", "Pt", "Pt", "Pt", "Pt", "Pt", "Pt", "Pt", "Si", "Pt", "Pt", "Pt", "Pt", "Si", "Si", "Si", "B", "N", "N", "B", "B", "B", "N", "N", "N", "N", "B", "B", "N", "N", "N", "B", "N", "B", "B", "N", "N", "B", "B", "B", "B", "N", "B", "B", "B", "N", "N", "N", "N", "N", "B", "B", "N", "B", "N", "B", "N", "B", "N", "B", "N", "B", "N", "B", "N", "N", "N", "N", "N", "N", "B", "B", "B", "B", "B", "B", "N", "N", "N", "N", "N", "N", "B", "B", "B", "B", "B", "B", "N", "N", "N", "N", "N", "N", "B", "B", "B", "B", "B", "B", "N", "N", "N", "N", "N", "N", "B", "B", "B", "B", "B", "B", "N", "N", "N", "N", "N", "N", "B", "B", "B", "B", "B", "B", "N", "N", "N", "N", "N", "N", "B", "B", "B", "B", "B", "B", "N", "B", "B", "B", "N", "B", "B", "N", "N", "N", "B", "N", "B", "B", "N", "N", "N", "N", "N", "B", "B", "B", "B", "N", "B", "N", "B", "B", "N", "B", "N", "B", "B", "N", "N", "N", "B", "B", "N", "N", "N", "N", "B", "B", "B", "N", "N", "B", "Si", "Si", "Si", "Pt", "Pt", "Pt", "Pt", "Si", "Pt", "Pt", "Pt", "Pt", "Pt", "Pt", "Pt", "Pt", "Si", "Si", "Pt", "Pt", "Pt", "Pt", "Si", "Si", "Pt", "Pt", "Pt", "Pt", "Pt", "Pt", "Pt", "Pt", "Si", "Si", "Pt", "Pt", "Pt", "Pt", "Si", "Si"], "cartesian_positions_angstrom": [[-6.598, 2.775, -13.243], [-6.607, 7.093, -13.223], [-4.257, 1.318, -12.97], [-0.654, 4.942, -12.835], [-1.15, 1.32, -12.42], [-4.649, 4.932, -12.569], [-2.566, 3.53, -11.46], [-2.608, 6.356, -11.411], [-3.115, 1.342, -10.922], [-0.006, 3.18, -10.661], [-0.045, 6.71, -10.604], [-5.056, 6.904, -10.654], [-5.004, 2.987, -10.617], [-6.183, 4.975, -10.035], [-1.46, 4.954, -10.009], [-6.464, 1.371, -9.91], [-7.657, 3.642, -8.333], [-6.367, 4.506, -8.285], [-1.33, 4.476, -8.277], [-5.048, 0.076, -8.298], [-5.048, 3.662, -8.289], [-0.056, 0.072, -8.27], [-1.296, 0.885, -8.249], [-3.809, 4.477, -8.244], [-6.39, 0.895, -8.218], [-3.788, 0.883, -8.251], [-2.542, 0.206, -8.041], [-2.613, 3.765, -8.007], [0.004, 2.717, -7.067], [-0.003, 6.309, -7.06], [-5.11, 6.318, -7.068], [-6.38, 5.434, -7.058], [-5.106, 2.697, -7.056], [-1.262, 1.82, -7.051], [-3.844, 5.432, -7.047], [-2.556, 6.311, -7.03], [-2.55, 2.693, -7.01], [-3.838, 1.812, -7.038], [-6.385, 1.829, -7.021], [-1.276, 5.451, -7.015], [0.006, 3.626, -5.762], [-6.382, 4.524, -5.763], [-5.11, 0.007, -5.755], [-5.107, 3.618, -5.754], [0.0, 0.011, -5.746], [-1.28, 4.521, -5.751], [-6.391, 0.909, -5.745], [-1.27, 0.912, -5.736], [-3.835, 4.526, -5.734], [-3.835, 0.909, -5.73], [-2.554, 0.015, -5.715], [-2.563, 3.625, -5.709], [0.004, 2.716, -4.48], [-6.387, 5.42, -4.476], [-5.116, 6.327, -4.476], [-3.837, 5.426, -4.469], [0.001, 6.324, -4.479], [-1.271, 1.811, -4.468], [-5.113, 2.713, -4.473], [-6.387, 1.81, -4.47], [-2.551, 6.327, -4.463], [-1.275, 5.422, -4.468], [-2.555, 2.711, -4.464], [-3.84, 1.81, -4.462], [-1.278, 4.517, -3.194], [-1.278, 0.903, -3.194], [-6.387, 4.517, -3.194], [-6.387, 0.903, -3.194], [-3.832, 4.517, -3.194], [-3.832, 0.903, -3.194], [0.0, 0.0, -3.194], [0.0, 3.613, -3.194], [-5.11, 0.0, -3.194], [-5.11, 3.613, -3.194], [-2.555, 0.0, -3.194], [-2.555, 3.613, -3.194], [0.0, 6.323, -1.916], [0.0, 2.71, -1.916], [-5.11, 6.323, -1.916], [-5.11, 2.71, -1.916], [-2.555, 6.323, -1.916], [-2.555, 2.71, -1.916], [-6.387, 1.807, -1.916], [-6.387, 5.42, -1.916], [-3.832, 1.807, -1.916], [-3.832, 5.42, -1.916], [-1.278, 1.807, -1.916], [-1.278, 5.42, -1.916], [-6.387, 0.903, -0.639], [-6.387, 4.517, -0.639], [-3.832, 0.903, -0.639], [-3.832, 4.517, -0.639], [-1.278, 0.903, -0.639], [-1.278, 4.517, -0.639], [-5.11, 3.613, -0.639], [-5.11, 7.227, -0.639], [-2.555, 3.613, -0.639], [-2.555, 7.227, -0.639], [0.0, 3.613, -0.639], [0.0, 7.227, -0.639], [-5.11, 2.71, 0.639], [-5.11, 6.323, 0.639], [-2.555, 2.71, 0.639], [-2.555, 6.323, 0.639], [-7.665, 2.71, 0.639], [-7.665, 6.323, 0.639], [-3.832, 5.42, 0.639], [-3.832, 1.807, 0.639], [-1.278, 5.42, 0.639], [-1.278, 1.807, 0.639], [-6.387, 5.42, 0.639], [-6.387, 1.807, 0.639], [-3.832, 4.517, 1.916], [-3.832, 0.903, 1.916], [-1.278, 4.517, 1.916], [-1.278, 0.903, 1.916], [-6.387, 4.517, 1.916], [-6.387, 0.903, 1.916], [-2.555, 0.0, 1.916], [-2.555, 3.613, 1.916], [0.0, 0.0, 1.916], [0.0, 3.613, 1.916], [-5.11, 0.0, 1.916], [-5.11, 3.613, 1.916], [-2.555, 6.323, 3.194], [-2.555, 2.71, 3.194], [0.0, 6.323, 3.194], [0.0, 2.71, 3.194], [-5.11, 6.323, 3.194], [-5.11, 2.71, 3.194], [-1.278, 1.807, 3.194], [-1.278, 5.42, 3.194], [-6.387, 1.807, 3.194], [-6.387, 5.42, 3.194], [-3.832, 1.807, 3.194], [-3.832, 5.42, 3.194], [-3.831, 4.519, 4.466], [-5.115, -0.001, 4.466], [-2.546, 3.616, 4.462], [-7.666, 3.617, 4.467], [-3.838, 0.902, 4.466], [-5.116, 3.617, 4.468], [-2.552, 0.002, 4.465], [-6.389, 0.902, 4.48], [-1.274, 4.519, 4.469], [-1.273, 0.899, 4.472], [-7.665, -0.003, 4.472], [-6.391, 4.523, 4.48], [-3.826, 5.432, 5.713], [-3.832, 1.823, 5.713], [-2.553, 2.712, 5.724], [-5.115, 2.718, 5.735], [-2.554, 6.332, 5.729], [-7.657, 2.716, 5.74], [-5.11, 6.328, 5.75], [-6.384, 1.816, 5.752], [-1.281, 5.424, 5.751], [-1.276, 1.812, 5.753], [-6.395, 5.43, 5.764], [-7.669, 6.331, 5.758], [-5.115, 0.023, 7.019], [-3.842, 4.497, 7.01], [-2.557, 3.612, 7.03], [-7.669, 3.626, 7.023], [-3.84, 0.891, 7.025], [-2.554, 0.006, 7.045], [-1.286, 4.497, 7.052], [-5.125, 3.618, 7.052], [-0.01, 0.007, 7.055], [-1.285, 0.889, 7.065], [-6.387, 0.883, 7.064], [-6.393, 4.514, 7.064], [-3.78, 5.566, 8.008], [-3.846, 2.006, 8.043], [-2.599, 2.683, 8.24], [-7.66, 2.696, 8.223], [-2.583, 6.276, 8.241], [-5.091, 2.684, 8.247], [-1.345, 5.461, 8.284], [-6.331, 1.875, 8.269], [-1.339, 1.881, 8.292], [-5.064, 6.271, 8.276], [-0.026, 6.3, 8.279], [-6.399, 5.439, 8.328], [-7.604, 3.174, 9.91], [-4.946, 6.756, 10.004], [-0.228, 6.775, 10.029], [-1.405, 4.784, 10.612], [-1.353, 1.481, 10.644], [-6.365, 1.282, 10.597], [-6.403, 4.985, 10.656], [-3.301, 3.146, 10.916], [-3.802, 0.934, 11.405], [-3.843, 5.334, 11.458], [-1.762, 6.737, 12.555], [-5.264, 3.123, 12.416], [-5.763, 6.748, 12.825], [-2.158, 3.121, 12.96], [-7.477, 1.672, 13.213], [-7.485, 4.58, 13.234], [-3.821, 6.736, 14.14], [-0.039, 6.743, 14.265], [-2.131, 5.199, 14.837], [-2.128, 1.04, 14.84], [-4.925, 1.611, 14.746], [-4.921, 4.632, 14.753], [-6.944, 3.12, 15.027], [-3.19, 3.12, 15.311], [-7.242, 0.89, 16.191], [-7.245, 5.354, 16.186], [-4.861, 6.737, 16.563], [-1.132, 3.12, 16.531], [-1.812, 6.733, 17.144], [-5.751, 3.124, 17.123], [-3.367, 4.504, 17.482], [-3.364, 1.742, 17.487], [0.255, 6.735, 18.357], [-3.658, 6.734, 18.655], [-5.677, 5.226, 18.941], [-5.681, 1.021, 18.933], [-0.805, 1.587, 18.834], [-0.808, 4.657, 18.831], [-2.889, 3.132, 19.408], [-6.781, 3.125, 19.55]]}}], "notes_on_the_results": {"notes": ["the search could add or remove atoms at the chemical potentials given, as if from a reservoir, and the interface energy includes what that gained; had the two crystals been their only source, with pure elements left over, the same cells would give 3.93 J/m², or less if those elements reacted in turn"]}, "run_times": ["structure search with the learned potential PET-MAD (224 atoms): 1,232 s on 16 vCPUs (AMD EPYC).", "r²SCAN relaxation in our DFT code (224 atoms): 471 s on 16 vCPUs (Intel Xeon).", "r²SCAN single point in our DFT code (224 atoms): 1,661 s on 16 vCPUs (Intel Xeon)."]}